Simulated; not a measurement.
{"fragment": "CC(O)CHC(CF2)O", "formula": "C5HO2F2", "face": "η₂-CuAl(001)", "about": "Part of a network of reactions for the thermal atomic layer deposition of CuAl on itself. The slab was cut from the crystal at rev-vdW-DF2's lattice (a = 12.064, b = 4.085, c = 6.914 Å), and is 11.3 Å thick, with its lowest 70% of atoms held and Al and Cu outermost. That cell is monoclinic, with β = 124.9°. In rev-vdW-DF2 it had the lowest surface energy of 43 endings of 6 low-index faces that aren't polar, each in its smallest cell, at chemical potentials midway between those of the film's equilibria with its two neighbouring solids. In rev-vdW-DF2's tests of this slab with Cl, CO and an adatom, a finer k-mesh than the energies' moved an energy of adsorption by up to 0.02 eV (1.6%), a wider cell (where the site was the same) by 0.01 eV (1.1%), and more held layers by 0.05 eV (3.6%), where the percentages are of those energies' mean size. The film is taken to be this form of the crystal, though it may grow in another, or be amorphous.", "method": "Plane-wave PAW DFT. rev-vdW-DF2 made the structures and vibrations, from starts that learned potentials proposed, and r²SCAN+rVV10, optB88-vdW and RPBE are single points on those structures. optB88-vdW is close kin to rev-vdW-DF2, so their agreement shows little, and RPBE has no dispersion, so it binds large fragments too weakly. A star marks what is adsorbed. Each fragment is alone in its cell on a clean face, where a film that grows is crowded and rough. Energies are electronic, with no zero-point energy unless they say so. The slab is Al60Cu55, with its lowest 80 atoms held, in a cell of 1.23 nm² by 27.5 Å, with a dipole correction. Its k-mesh is 2×2 shifted for structures and 3×3 shifted for energies, which are extrapolated from a Gaussian smearing of 0.2 eV. Each energy had a search for lower electronic states. rev-vdW-DF2's also tested for a magnet, and the other methods have spin only where it found one. Free molecules and solids were relaxed in rev-vdW-DF2 too, in cells and meshes of their own, and each method has one cutoff for them and the slab. Atoms count as bonded within 1.22 times the sum of their covalent radii plus 0.1 Å, and hollows of different stacking aren't told apart. Wavenumbers are with the slab held still, so by the reduced mass the stretch of a bond to one of its atoms is too low, by up to about half where that atom is much the lighter.", "search": "The learned potential PET-MAD relaxed 112 starts, which were made by docking it at random sites. It then tried 96 changes to the lowest. Another learned potential relaxed 144 more starts. DFT relaxed 5 of the proposed structures.", "known_errors": ["Against 9 binding energies of H, O and small molecules on Ru, Rh and Ir, derived from measurements, the mean absolute error was 0.33 eV (29% of the mean size) in rev-vdW-DF2, 0.49 (43%) in r²SCAN+rVV10, 0.33 (29%) in optB88-vdW and 0.29 (25%) in RPBE. In rev-vdW-DF2, all of them were too strong. RPBE's error is mostly that of NH₃ and two alkanes, which it binds too weakly or not at all. In rev-vdW-DF2, 7 differences between them of over 0.2 eV (0.61 on average) were 25% off, and 100% had the right sign. So rev-vdW-DF2 missed our pass mark (0.2 eV and 25%, with differences under 50% off and 85% right in sign). Trends between faces are barely tested. No measured case had a halogen, a precursor or a large ligand, or was on Mo or a compound.", "A random 75 early fragments were searched again, about three times as hard and from another seed. In rev-vdW-DF2 that found a state over 0.1 eV lower (3% of a mean formation energy) in 6 of them, by at most 0.8 eV. The larger ones among them had had about 50 to 65 starts on PET-MAD, where later ones have 112."], "first_starts_that_became_something_else_on_PET-MAD": {"CC(O)CHC(CF)O* + F*": 12, "cyclo[C(O)CCF2C(O)CH]*": 3, "CFC(O)CHCCO* + F*": 3, "CF2C(O)CHCCO*": 3, "others": 5}, "formation_energy_eV": {"reaction": "5 CH4(g) + 2 H2O(g) + 2 HF(g) → CC(O)CHC(CF2)O* + 12.5 H2(g)", "rev-vdW-DF2": 6.68, "r²SCAN+rVV10": 7.53, "optB88-vdW": 6.25, "RPBE": 9.01, "range": "2.76 eV, 37% of their mean size (1.28 eV without RPBE)", "signs": "agree"}, "in_rev-vdW-DF2": {"bonded": "C to 2 Al and 2 Cu; C to 1 Al (×2); O to 1 Al (×2)", "bonds_to_the_slab_Å": {"C1–Al(s)": [1.93, 2.05], "C1–Cu(s)": [2.02, 2.13], "C2–Al(s)": [2.27], "O3–Al(s)": [1.87], "O7–Al(s)": [1.84], "C8–Al(s)": [2.15]}, "own_bonds_Å": {"C1–C2": 1.44, "C2–O3": 1.34, "C2–C4": 1.44, "C4–C6": 1.4, "C6–O7": 1.33, "C6–C8": 1.49, "C8–F9": 1.39, "C8–F10": 1.38}, "bader_charge_e": -3.52, "bader_charges_e": {"C1": -1.45, "C2": 0.57, "O3": -1.27, "C4": -0.05, "C6": 0.61, "O7": -1.32, "C8": 0.61, "F9": -0.65, "F10": -0.64}, "work_function_eV": {"clean": 4.09, "with_it": 4.8}, "d_band_centre_of_the_bonded_atoms_when_clean_eV": -3.45, "largest_move_of_a_slab_atom_Å": 0.71, "poses_and_their_eV_above_it_on_the_structures_mesh": [["C to 2 Al and 2 Cu; C to 1 Al (×2); O to 1 Al (×2)", 0.0], ["C to 1 Al and 2 Cu; C to 1 Al (×2); O to 1 Al; O to 2 Al; C to 1 Cu", 0.12], ["C to 2 Al and 2 Cu; C to 1 Al (×2); O to 1 Al (×2); F to 1 Al", 0.21]], "structure_Å": "C1 0.00 0.00 0.76; C2 -0.88 -0.11 1.89; O3 -1.39 -1.33 2.10; C4 -1.43 1.05 2.54; H5 -2.34 0.91 3.12; C6 -1.01 2.36 2.30; O7 0.15 2.72 1.75; C8 -2.04 3.44 2.27; F9 -1.52 4.69 2.54; F10 -3.07 3.23 3.15; Al(s) -1.00 -1.73 0.31; Cu(s) -1.68 0.83 -0.25; Cu(s) 1.51 -1.09 -0.02; Al(s) 0.80 1.70 0.35; Al(s) -2.76 3.26 0.24"}, "run_times": ["a search for a fragment's poses with the learned potential PET-MAD (125 atoms): 1,782 s on 16 vCPUs (Intel Xeon).", "relaxations with a learned potential, and not DFT (125 atoms): 30 s on one shared H100.", "rev-vdW-DF2 relaxation of a slab, 6 runs (115 to 125 atoms): 109 to 333 s each on 16 vCPUs (AMD EPYC, Intel Xeon).", "rev-vdW-DF2 single point on a slab, with a search for lower electronic states, 3 runs (115 to 125 atoms): 61 to 696 s each on 16 vCPUs (AMD EPYC, Intel Xeon).", "r²SCAN+rVV10 single point on a slab, with a search for lower electronic states, 2 runs (115 to 125 atoms): 171 to 306 s each on 16 vCPUs (AMD EPYC).", "optB88-vdW single point on a slab, with a search for lower electronic states, 2 runs (115 to 125 atoms): 194 to 266 s each on 16 vCPUs (Intel Xeon).", "RPBE single point on a slab, with a search for lower electronic states, 2 runs (115 to 125 atoms): 43 to 44 s each on 16 vCPUs (AMD EPYC).", "rev-vdW-DF2 force constants of an adsorbate by finite differences in the DFT code, 2 runs (125 atoms): 697 to 962 s each on 16 vCPUs (AMD EPYC)."]}